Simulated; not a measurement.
{"formula": "RbPu2Br7", "space_group": "Cmmm", "property": "effective masses", "method": {"name": "r²SCAN+rVV10 without spin–orbit coupling or phonons, as the bare bands' conductivity masses, averaged over each edge's carriers at 300 K", "program": "The DFT code and BoltzTraP2 26.3.1"}, "notes": ["A carrier's mass is the harmonic mean over directions.", "The distance to the next band is the least at one k-point, among the states within 0.1 eV of the edge.", "The moments are held in their order, which a real crystal may have lost at 300 K. Another order, even of nearly the same energy, can halve or double a heavy mass.", "Values are capped at 50 mₑ. A heavier mass is only rough, and the interpolation's noise can make it far too light.", "In reality an actinide's 5f bands are much changed by spin–orbit coupling and by correlation, which are left out, so the figures for any edge that is made of them are only a rough guide.", "The remaining notes are on the crystal's structure and ground state.", "A partly filled 5f shell has several states in r²SCAN, and a calculation can end in one that is up to 0.1 eV per atom above the lowest, with another gap and another ranking of the magnetic orders.", "r²SCAN puts the filled 5f levels of plutonium too high and the empty ones too low, so the real gap may be much wider than r²SCAN's, as it was by 1.5 to 2 eV in our tests of three dioxides.", "With spin–orbit coupling a gap in r²SCAN+rVV10 is usually too narrow, so it needn't be nearer the real one than the gap without.", "r²SCAN+rVV10 can choose the wrong magnetic order, or give one to a crystal that really has none."], "caution": "Some of these results are doubtful; see the notes after them.", "values": {"electron_mass_mₑ": 6.1, "electron_masses_by_direction_mₑ": {"along b": 2.9, "along a": 7.4, "along c": "over 50"}, "electron_density_of_states_mass_mₑ": 6.8, "effective_density_of_conduction_states_at_300_K_per_cm3": 4.5e+20, "distance_to_the_next_conduction_band_of_its_spin_eV": 0.02, "hole_mass_mₑ": "over 50", "hole_masses_by_direction_mₑ": {"along a": 40, "along b": 47, "along c": "over 50"}, "hole_density_of_states_mass_mₑ": 21, "effective_density_of_valence_states_at_300_K_per_cm3": 2.4e+21, "distance_to_the_next_valence_band_of_its_spin_eV": 0.01}, "structure": {"cell": {"a": 9.129, "b": 14.587, "c": 5.672}, "sites": [["Rb", "2a", 0, 0, 0], ["Pu", "4j", 0, 0.3026, 0.5], ["Br", "2c", 0.5, 0, 0.5], ["Br", "4i", 0, 0.289, 0], ["Br", "8q", 0.1871, 0.1364, 0.5]], "relaxed_in": "r²SCAN+rVV10", "starting_structure": "a calculated one from the Alexandria database"}, "ground_state": {"method": "r²SCAN+rVV10", "program": "dft", "energy_above_hull_meV_per_atom": 73, "magnetic_order": "antiferromagnetic"}, "notes_on_the_results": {"notes": ["Electrons: 2.87 mₑ along b, 7.39 along a and 150 along c, with a harmonic mean of 6.12. Their density-of-states mass, with all bands and valleys, is 6.82 mₑ. At the edge's own wavevector, the next band of its spin lies 0.13 eV higher. Among the states within 0.1 eV of the edge, that vertical distance falls to about 0.02 eV.", "Holes: 40.0 mₑ along a, 46.6 along b and over 100000 along c, with a harmonic mean of 65. Their density-of-states mass, with all bands and valleys, is 20.9 mₑ. At the edge's own wavevector, the next band of its spin lies 0.06 eV lower. Among the states within 0.1 eV of the edge, that vertical distance falls to about 0.01 eV.", "HSE06 puts a band edge in another valley, so the masses may differ from these.", "The gap of these bands, 0.94 eV, is well under HSE06's, 3.01, so their edges may be other states than the real ones, or have other shapes.", "The magnetic cell is twice as large as the crystal's primitive cell. That folds the bands, so the next band can be the same one, brought from another wavevector.", "The remaining notes are on the crystal's structure and ground state.", "The ground state's moments on plutonium are the spins alone, without the orbital moments that spin–orbit coupling brings. The real moments on plutonium, and their order, may be quite different, or they may vanish."], "on_the_method": {"known_error": "We have no test on magnets or on bands as narrow as its electrons' and holes', whose masses depend strongly on the functional, and whose real carriers often hop as small polarons."}}, "run_times": {"this_property": ["r²SCAN+rVV10 single point with band energies, 6 runs (20 atoms, 60 k-points, spin-polarised): from 57 s (bands at 2 k-points) to 7.5 min (bands at 320 k-points) on 16 vCPUs (Intel Xeon), summing to 22 min.", "BoltzTraP2, band interpolation and Boltzmann transport (20 atoms, 22 bands, 124 irreducible k-points): 4 s on 4 vCPUs (AMD EPYC).", "Together these used 5.9 vCPU-hours."]}}